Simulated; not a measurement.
{"formula": "V6O7F5", "space_group": "P1", "property": "band gap", "method": {"name": "HSE06, without phonons or spin–orbit coupling", "program": "dft", "known_error": "In our tests on seven magnetic oxides of Ti or V, HSE06's gap was 0.9 to 2.2 eV wider than the measured one."}, "notes": ["The least direct gap is taken within one spin.", "HSE06 can hold up moments and open a false gap in a compound that is really a metal, as many with one d electron or a mixed valence are.", "Coordinates of k are in the reciprocal axes of the conventional cell.", "The remaining notes are on the crystal's structure and ground state.", "r²SCAN+U can choose the wrong magnetic order, or give one to a crystal that really has none."], "values": {"band_gap_eV": 1.55, "gap_type": "indirect", "valence_top_at": "zone-boundary point k = (0, 0.5, 0)", "conduction_bottom_at": "Γ", "least_direct_gap_eV": 1.65, "least_direct_gap_at": "zone-boundary point k = (0, 0.5, 0)", "sizes_of_the_largest_moments_within_atomic_spheres_μB": {"V": 1.53}}, "structure": {"cell": {"a": 5.509, "b": 5.522, "c": 7.25, "alpha": 71.71, "beta": 72.5, "gamma": 72}, "sites": [["V", "1a", 0, 0, 0], ["V", "1a", 0.0015, 0.9331, 0.4779], ["V", "1a", 0.29, 0.35, 0.1663], ["V", "1a", 0.2903, 0.3089, 0.6768], ["V", "1a", 0.6447, 0.6581, 0.8332], ["V", "1a", 0.6515, 0.6458, 0.3212], ["O", "1a", 0.0793, 0.0862, 0.206], ["O", "1a", 0.2831, 0.6707, 0.4994], ["O", "1a", 0.3614, 0.9591, 0.8282], ["O", "1a", 0.5402, 0.5441, 0.1319], ["O", "1a", 0.7514, 0.7545, 0.5264], ["O", "1a", 0.9444, 0.3513, 0.8297], ["O", "1a", 0.9978, 0.6375, 0.1569], ["F", "1a", 0.1975, 0.2091, 0.4675], ["F", "1a", 0.403, 0.4282, 0.8658], ["F", "1a", 0.6045, 0.0263, 0.1562], ["F", "1a", 0.6842, 0.2693, 0.5039], ["F", "1a", 0.8943, 0.8878, 0.7863]], "relaxed_in": "r²SCAN+U (U = 1 eV on V)", "starting_structure": "a calculated one from the Materials Project"}, "ground_state": {"method": "r²SCAN+U", "program": "dft", "energy_above_hull_meV_per_atom": 28, "band_gap_eV": 0.43, "magnetic_order": "ferromagnetic"}, "notes_on_the_results": {"notes": ["Both edges belong to the majority spin."]}, "run_times": {"this_property": ["HSE06 single point with band energies (18 atoms, 48 k-points, bands at 8 k-points, spin-polarised): 3.4 min on 16 vCPUs (Intel Xeon)."]}}